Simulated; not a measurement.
{"formula": "La2AlCrS6", "space_group": "P2_1/c", "property": "band gap", "method": {"name": "HSE06, without phonons or spin–orbit coupling", "program": "dft", "known_error": "In our tests on 44 magnetic insulators of 3d metals, HSE06 missed the measured gap, mostly an edge of absorption, by 0.7 eV on average, and was usually too wide."}, "notes": ["HSE06 can open a false gap in a magnetic chalcogenide, pnictide or intermetallic compound of V, Cr, Fe, Co or Ni that is really a metal, or make a real gap far too wide: in one of our tests three times the measured one.", "The remaining notes are on the crystal's structure and ground state.", "r²SCAN can choose the wrong magnetic order, or give one to a crystal that really has none."], "values": {"band_gap_eV": 1.73, "gap_type": "direct", "valence_top_at": "Γ", "conduction_bottom_at": "Γ", "least_direct_gap_eV": 1.73}, "structure": {"cell": {"a": 6.442, "b": 6.902, "c": 11.28, "beta": 124.65}, "sites": [["La", "4e", 0.2783, 0.0907, 0.749], ["Al", "2a", 0, 0, 0], ["Cr", "2d", 0.5, 0, 0.5], ["S", "4e", 0.1532, 0.0107, 0.2489], ["S", "4e", 0.2369, 0.6937, 0.046], ["S", "4e", 0.3563, 0.1927, 0.046]], "relaxed_in": "r²SCAN", "starting_structure": "a calculated one from the Alexandria database"}, "ground_state": {"method": "r²SCAN", "program": "dft", "energy_above_hull_meV_per_atom": 51, "band_gap_eV": 1.23, "magnetic_order": "ferromagnetic"}, "notes_on_the_results": {"notes": ["Both edges belong to the majority spin."]}, "run_times": {"this_property": ["HSE06 single point with band energies (20 atoms, 24 k-points, bands at 7 k-points, spin-polarised): 85 s on 16 vCPUs (AMD EPYC)."]}}